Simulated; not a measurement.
{"formula": "HfCoZn11", "space_group": "C2/m", "property": "electric field gradients and quadrupole couplings", "method": {"name": "r²SCAN", "program": "dft", "known_error": "In our tests on 74 crystals, none a known magnet or with a U, 83 quadrupole couplings lay typically 10% from the measured ones, but small ones can be far off, and in four salts with nearly degenerate d orbitals Fe's Mössbauer splittings were mostly 1.6 to 3 times too large."}, "notes": ["The gradients are for atoms at rest. Vzz is the tensor's principal value of largest size. A coupling is the size of eQVzz/h, for the isotope's tabulated quadrupole moment Q (Stone, IAEA, INDC(NDS)-0833, 2021). A site's number counts its element's sites in the structure's order.", "Spin–orbit coupling is left out, which can move the gradients at and beside Hf. In our tests it moved some heavy elements' by next to nothing, and Bi's in Bi₂Se₃ by over half.", "At Hf, Zn1, Zn2, Zn3 and Zn4, a coarser mesh of k-points may change the gradient by up to a quarter, or by 0.04 × 10²¹ V/m² where it is small.", "The gradients are those of the magnetic state, whose order, uneven filling of the orbitals or slight distortion can give a site a gradient or an asymmetry that the structure's symmetry forbids. Where it makes a site's atoms differ, the largest is given. An NQR line leaves out the hyperfine field of that order, which would split it.", "The remaining notes are on the crystal's structure and ground state.", "r²SCAN puts the magnetic metals Cr, Fe and Co too low in energy beside many of their compounds, so one that has been made can seem unstable, most of all where that element is among its competing phases.", "r²SCAN can give a metal moments that are too large, or that the real one lacks, and can choose the wrong order."], "caution": "Some of these results are doubtful; see the notes after them.", "values": {"sites": {"Hf": {"Vzz_1e21_V_per_m2": -10.4, "asymmetry": 0.26, "isotope": "177Hf", "quadrupole_coupling_size_MHz": 844, "highest_NQR_line_MHz": 180}, "Co": {"Vzz_1e21_V_per_m2": 3.52, "asymmetry": 0.35, "Vzz_axis": "at 86° to its shortest bond (to Zn)", "isotope": "59Co", "quadrupole_coupling_size_MHz": 35.7, "highest_NQR_line_MHz": 7.56}, "Zn1": {"Vzz_1e21_V_per_m2": -5.39, "asymmetry": 0.56, "isotope": "67Zn", "quadrupole_coupling_size_MHz": 15.9, "highest_NQR_line_MHz": 4.52}, "Zn2": {"Vzz_1e21_V_per_m2": 1.63, "asymmetry": 0.37, "isotope": "67Zn", "quadrupole_coupling_size_MHz": 4.81, "highest_NQR_line_MHz": 1.41}, "Zn3": {"Vzz_1e21_V_per_m2": -3.42, "asymmetry": 0.88, "isotope": "67Zn", "quadrupole_coupling_size_MHz": 10.1, "highest_NQR_line_MHz": 2.72}, "Zn4": {"Vzz_1e21_V_per_m2": 3.81, "asymmetry": 0.61, "isotope": "67Zn", "quadrupole_coupling_size_MHz": 11.2, "highest_NQR_line_MHz": 3.17}}}, "structure": {"cell": {"a": 4.993, "b": 12.261, "c": 6.484, "beta": 112.12}, "sites": [["Hf", "2a", 0, 0, 0], ["Co", "2c", 0, 0, 0.5], ["Zn", "2d", 0, 0.5, 0.5], ["Zn", "4e", 0.25, 0.25, 0], ["Zn", "8j", 0.1132, 0.3956, 0.2145], ["Zn", "8j", 0.1614, 0.1707, 0.3557]], "relaxed_in": "r²SCAN", "starting_structure": "a calculated one from the Alexandria database"}, "ground_state": {"method": "r²SCAN", "program": "dft", "energy_above_hull_meV_per_atom": 21, "magnetic_order": "ferromagnetic", "kind_of_order_is_decided_in_this_method": false}, "notes_on_the_results": {"notes": ["By Löwdin's projections, Co's d orbitals hold 8.14 electrons, and dxy + dx²−y² − (dxz + dyz)/2 − dz² is +0.14, with z along the axis of Vzz. These counts move charge from anions to cations, so they compare only between sites with like neighbours, and to about 0.03 electron. A positive imbalance makes Vzz more positive, but uneven p orbitals, which aren't counted, often outweigh it.", "Where the asymmetry is near 1, Vzz's sign and axis say little.", "The remaining notes are on the crystal's structure and ground state.", "The magnetic order is undecided, since the lowest states are too close to rank with confidence."]}, "run_times": {"this_property": ["r²SCAN single point with electric field gradients, 2 runs (13 atoms, spin-polarised): 94 s (480 k-points) and 2.6 min (1,120 k-points) on 16 vCPUs (AMD EPYC).", "r²SCAN single point (13 atoms, 480 k-points, spin-polarised): 1.7 min on 16 vCPUs (AMD EPYC).", "Together these used 93 vCPU-minutes."]}}